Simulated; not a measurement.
{"formula": "Mn9Al2Si8O24(OH)8", "space_group": "P-1", "property": "refractive index and optical absorption", "method": {"name": "r²SCAN+U by independent particles, moved to HSE06's gap, without excitons, local fields, phonons or spin–orbit coupling", "program": "dft", "known_error": "We have no test on magnets, and in our tests on 54 other crystals with direct gaps over 1.2 eV, it missed the refractive index measured below the gap by 3% on average."}, "notes": ["In a magnet one shift for all transitions is crude, and those within an ion's own shell, which colour many such crystals, are missing. Its magnetic order, with its orbitals, has less symmetry than the given structure, and so adds to any difference between polarisations. Domains, or warmth, would average that part out.", "The onsets share the error of HSE06's gap. We have no test on such salts of divalent manganese, and in our tests on ten ionic halides without moments, to which it gave 4 to 6 eV, HSE06 was 1.1 to 2.6 eV narrower than the measured band gap.", "The remaining notes are on the crystal's structure and ground state.", "In our tests on oxides of divalent Mn or Ni, the gap in r²SCAN with a U was mostly too narrow, by up to 1.8 eV.", "r²SCAN+U can choose the wrong magnetic order, or give one to a crystal that really has none."], "caution": "The crystal's structure or ground state is in some doubt; see the notes after the results.", "values": {"refractive_index_at_long_wavelengths": 1.68, "electronic_permittivity": 2.82, "refractive_index_at_589_nm": 1.69, "refractive_index_at_589_nm_by_polarisation": {"at 32° from c": 1.69, "at 48° from a": 1.69, "at 31° from b": 1.71}, "birefringence_at_long_wavelengths": 0.016, "birefringence_at_589_nm": 0.018, "abbe_number": 60, "onset_of_direct_absorption_at_1_per_μm_eV": 5.53, "onset_above_band_gap_eV": 1.2, "onset_of_direct_absorption_at_10_per_μm_eV": 7.07, "direct_absorption_at_589_nm_per_μm": 0, "efficiency_of_an_ideal_solar_cell_0.5_μm_thick_by_direct_absorption_percent": 0.0}, "measured": ["Measured: refractive index 1.704 (akatoreite, single crystal, at 589 nm, middle principal value).", "Measured: refractive index 1.698 (akatoreite, single crystal, at 589 nm, least principal value)."], "structure": {"cell": {"a": 7.641, "b": 8.347, "c": 10.38, "alpha": 104.15, "beta": 104.57, "gamma": 93.93}, "sites": [["Mn", "1a", 0, 0, 0], ["Mn", "2i", 0.1203, 0.1635, 0.5568], ["Mn", "2i", 0.1394, 0.3904, 0.0718], ["Mn", "2i", 0.4195, 0.1645, 0.2015], ["Mn", "2i", 0.446, 0.4289, 0.7262], ["Al", "2i", 0.267, 0.7794, 0.1316], ["H", "2i", 0.0221, 0.3254, 0.8074], ["H", "2i", 0.1362, 0.9891, 0.2705], ["H", "2i", 0.3891, 0.5739, 0.9895], ["H", "2i", 0.5007, 0.0159, 0.6264], ["Si", "2i", 0.1797, 0.7429, 0.7991], ["Si", "2i", 0.2062, 0.4321, 0.398], ["Si", "2i", 0.3024, 0.8098, 0.4523], ["Si", "2i", 0.3137, 0.1141, 0.8575], ["O", "2i", 0.011, 0.6284, 0.6754], ["O", "2i", 0.0543, 0.6381, 0.1323], ["O", "2i", 0.1214, 0.7674, 0.9436], ["O", "2i", 0.1396, 0.9252, 0.4421], ["O", "2i", 0.1766, 0.9829, 0.1883], ["O", "2i", 0.1995, 0.9267, 0.7695], ["O", "2i", 0.2275, 0.6322, 0.4673], ["O", "2i", 0.2472, 0.1652, 0.9983], ["O", "2i", 0.2552, 0.2422, 0.7638], ["O", "2i", 0.2734, 0.3442, 0.5199], ["O", "2i", 0.3133, 0.3958, 0.2791], ["O", "2i", 0.3555, 0.5761, 0.0738], ["O", "2i", 0.3651, 0.6622, 0.8054], ["O", "2i", 0.3851, 0.7872, 0.3204], ["O", "2i", 0.4661, 0.8932, 0.5967], ["O", "2i", 0.471, 0.9053, 0.1162]], "relaxed_in": "r²SCAN+U (U = 1.7 eV on Mn)", "starting_structure": "a measured one from the Crystallography Open Database"}, "ground_state": {"method": "r²SCAN+U", "program": "dft", "energy_above_hull_meV_per_atom": 0, "magnetic_order": "ferrimagnetic", "kind_of_order_is_decided_in_this_method": false}, "notes_on_the_results": {"notes": ["Every transition is moved up by 1.05 eV, which makes the least direct gap 4.38 eV, as in HSE06. The band gap in HSE06 is 4.33 eV, and without phonons nothing is absorbed between the two.", "The transition across r²SCAN+U's least direct gap, at Γ, is forbidden or nearly so: its Kane energy 2|p|²/m is under 0.01 eV. The first transition at that point whose mean Kane energy is 1 eV or more lies 2.48 eV higher.", "Direct absorption that is under 1 per μm, but can still matter in a thick piece, begins at the least direct gap of 4.38 eV.", "Some polarisation reaches 1 per μm at 5.29 eV, and at 5.69 eV all of them do, a spread of 0.40 eV. The first polarisation lies at 43° from c and the last at 34° from a, 46° apart.", "The remaining notes are on the crystal's structure and ground state.", "The magnetic order is undecided, since the lowest states are too close to rank with confidence."]}, "run_times": {"this_property": ["HSE06 single point with band energies (59 atoms, 12 k-points, bands at 6 k-points, spin-polarised): 1.9 min on 32 vCPUs (AMD EPYC).", "r²SCAN+U single point with independent-particle optics (59 atoms, 96 k-points, 380 bands, k·p interpolation between the k-points, spin-polarised): 12 min on 16 vCPUs (AMD EPYC).", "r²SCAN+U single point with independent-particle optics (59 atoms, 96 k-points, 1 k-point for the optics, 129 empty bands, spin-polarised): 12 min on 16 vCPUs (AMD EPYC).", "Together these used 7.3 vCPU-hours."]}}